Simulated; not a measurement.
{"formula": "Pr2Mn2O3Se2", "space_group": "I4/mmm", "property": "band gap", "method": {"name": "HSE06, without phonons or spin–orbit coupling", "program": "our DFT code", "known_error": "In our tests on 44 magnetic insulators of 3d metals, HSE06 missed the measured gap, mostly an edge of absorption, by 0.7 eV on average, and was usually too wide."}, "notes": ["HSE06's band edges were sought on its k-mesh, at points where the ground state's bands lie at or near their edges, and where its own levels pointed to a narrower gap. So a place that symmetry doesn't fix is usually taken from those bands, and is only rough.", "Real 4f levels can lie within the gap, and absorb light below it.", "Coordinates of k are in the reciprocal axes of the conventional cell.", "The remaining notes are on the crystal's structure and ground state.", "Pr is calculated as trivalent, with its 4f electrons held in the core, so their moment and levels are left out. Its PAW file is pslibrary's, regenerated with an added f projector that was set by agreement with VASP.", "Pr's filled 4f level can really lie above the anions' bands, and narrow the gap greatly. Pr₂O₃'s measured optical gap is 3.9 eV (quoted by Boust et al., arXiv:2110.00400), while in our test HSE06 gave 5.3 with Pr's 4f shell frozen.", "r²SCAN can choose the wrong magnetic order, or give one to a crystal that really has none."], "values": {"band_gap_eV": 2.49, "gap_type": "indirect", "valence_top_at": "near k = (0.48, 0.14, 0)", "conduction_bottom_at": "zone-boundary point k = (0, 0, 1)", "least_direct_gap_eV": 3.12, "least_direct_gap_at": "zone-boundary point k = (0, 0, 1)"}, "structure": {"cell": {"a": 4.085, "c": 19.135}, "sites": [["Pr", "4e", 0, 0, 0.1874], ["Mn", "4c", 0, 0.5, 0], ["O", "2a", 0, 0, 0], ["O", "4d", 0, 0.5, 0.25], ["Se", "4e", 0, 0, 0.4001]], "relaxed_in": "r²SCAN", "starting_structure": "a calculated one from the Materials Project"}, "ground_state": {"method": "r²SCAN", "program": "our DFT code", "energy_above_hull_meV_per_atom": 0, "band_gap_eV": 1.3, "magnetic_order_without_4f_moments": "antiferromagnetic"}, "run_times": {"this_property": ["Our DFT code, HSE06 single point with band energies (9 atoms, 75 k-points, bands at 7 k-points, spin-polarised): 4.2 min on 16 vCPUs (AMD EPYC)."]}}